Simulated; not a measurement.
{"molecule": "GeH2(NH2)", "what": "The cross section and rate for the ionisation of amidodihydridogermanium by electrons, with its polarisability, in the gas", "formula": "H4GeN", "ligands": {"NH2": "amido"}, "about": "Each species is calculated as one molecule in vacuum, in its lowest form found. Molecules are chosen to fill series, and some have never been made.", "series": ["The ions of MH2(NH2), in the gas", "The ions of Ge(NH2)X2, in the gas", "The ions of GeH2X, in the gas", "The ions of GeHₙ(NH2), in the gas", "The ions of GeH₃₋ₙ(NH2)ₙ, in the gas", "The ions of GeH2(NH2)ₙ, in the gas"], "method": {"structure": "The lowest form found of the neutral, a doublet, from starts that the learned potential OrbMol-v2 proposed. It was relaxed in ωB97X-D3(BJ), in PySCF.", "cross_section": "The binary-encounter-Bethe (BEB) model of Kim and Rudd (Phys. Rev. A 50, 3954), a formula with no fitted constant, on the binding and kinetic energies of Hartree–Fock orbitals from PySCF 2.15.1. Those are in def2-TZVP. The level with the largest share (96%) of the orbital that ωB97X-D3(BJ)'s ion lacks is moved to ωB97M-V's vertical ionisation energy, as is any that lies above that, and the others keep Hartree–Fock's energies, which are often too deep. The rates depend strongly on those levels, so they're rougher than the peak. It's the total over all the ions that a collision gives, but leaves out excitation followed by autoionisation. Orbitals of like energies are listed together. Atoms beyond Ne have that basis uncontracted, and SBKJC core potentials, after Huo and Kim (Chem. Phys. Lett. 319, 576). Ionisation from those cores is left out.", "on_G₀W₀'s_levels": "The same sum, on ωB97X-D3(BJ)'s orbitals in that basis, with their binding energies from PySCF's G₀W₀ (density-fitted, by analytic continuation), and with no level moved. Each estimates a band of the photoelectron spectrum, without spin–orbit coupling, though beyond about 20 eV a real band often breaks up into satellites. Levels that DFT puts deeper than 40 eV only keep DFT's energies, and are marked so. A level's make-up is Löwdin's, in the free atoms' orbitals. Each spin has levels of its own, which only roughly stand for the ion's multiplets.", "dipole_and_polarisability": "ωB97M-V without its VV10 term, in PySCF, with all electrons in x2c-TZVPPall and diffuse functions. The polarisability is the electronic part alone, from the dipole in small static fields."}, "checks_against_measurements": ["On 13 measured peak cross sections of main-group molecules (etchants, CO2 and halides of Si, Ga, Ge and Sn), BEB on Hartree–Fock's levels is off by a mean of 1.54 Å² (20.6%), and it misses the limits that were set beforehand (20% in values, 50% in their differences, and 85% of those with the right sign). Its mean signed error is -9.8%, and its largest is 3.71 Å². Its differences between related molecules are 38% off, and 10 of the 11 that are clearly not zero have the right sign. On those 13, BEB on G₀W₀'s levels is off by 22.7%, and misses the limits too. On 7 more (alcohols, oxides of nitrogen and C2H2), which are too few to judge, the two are off by 12.5% and 20.6%, or 16.1% and 19.5% with a rough value for SiMe4.", "The rates, and the cross sections away from the peak, aren't checked.", "On 240 measured photoelectron bands up to 20 eV, of 50 small closed-shell molecules with no metal (matched in order), G₀W₀ is off by a mean of 0.24 eV (1.6%) and at most 1.0 eV, which passes the limit of 3% that was set beforehand. On 58 measured first bands of closed shells, many with heavy atoms, G₀W₀ is off by a mean of 0.15 eV (1.3%) and at most 0.5 eV, which passes the limit of 3% that was set beforehand. Radicals' aren't checked.", "On 16 measured polarisabilities (of hydrides, halides, three metallocenes and OsO4), ωB97M-V is off by a mean of 0.31 Å³ (3.6%), which passes the limit of 6% that was set beforehand, as do its trends. It had no case like this one, so this counts as unchecked."], "vertical_ionisation_energy_eV": {"ωB97M-V": 7.78, "PBE0-D3(BJ)": 7.81, "r²SCAN-D4": 7.83, "B2GP-PLYP-D3(BJ)": 7.72, "CCSD(T)": 7.7}, "Hartree–Fock_orbitals_[binding_eV,kinetic_eV,electrons]": [[8.4, 19.7, 1, "moved to the ionisation energy"], [10.9, 35.2, 1], [12.3, 14.5, 1], [12.5, 35.0, 1], [12.8, 14.8, 1], [13.7, 29.6, 1], [14.2, 31.5, 1], [17.7, 34.3, 2], [18.8, 17.0, 1], [19.9, 15.1, 1], [30.6, 47.9, 2], [422.9, 601.9, 2]], "BEB_cross_section_Å²": {"8 eV": 0.0337, "10 eV": 0.36, "12 eV": 0.704, "15 eV": 1.61, "20 eV": 3.18, "30 eV": 5.34, "50 eV": 6.83, "70 eV": 6.98, "100 eV": 6.59, "200 eV": 5.01, "500 eV": 2.84, "1000 eV": 1.7}, "its_peak": {"eV": 64, "Å²": 6.99}, "BEB_rate_coefficient_for_Maxwellian_electrons_m³_per_s": {"kT = 2 eV": {"value": 4.2e-16, "with_the_methods'_highest_and_lowest_ionisation_energies": [4.1e-16, 4.4e-16]}, "kT = 3 eV": {"value": 2.5e-15, "with_the_methods'_highest_and_lowest_ionisation_energies": [2.4e-15, 2.5e-15]}, "kT = 5 eV": {"value": 1.3e-14, "with_the_methods'_highest_and_lowest_ionisation_energies": [1.3e-14, 1.3e-14]}, "kT = 10 eV": {"value": 5.6e-14, "with_the_methods'_highest_and_lowest_ionisation_energies": [5.6e-14, 5.7e-14]}}, "on_G₀W₀'s_levels": {"G₀W₀_levels_[binding_eV,kinetic_eV,electrons,make-up]": [[7.9, 21.4, 1, "53% Ge 4p, 23% N 2p"], [10.3, 35.4, 1, "80% N 2p"], [11.3, 34.6, 1, "73% N 2p, 20% Ge 4p"], [12.0, 14.9, 1, "59% H 1s, 37% Ge 4p"], [12.4, 15.1, 1, "60% H 1s, 36% Ge 4p"], [13.1, 31.0, 1, "46% N 2p, 26% H 1s"], [13.4, 32.2, 1, "49% N 2p, 24% H 1s"], [16.8, 35.0, 2, "64% N 2p, 32% H 1s"], [17.7, 16.4, 1, "44% Ge 4s, 28% H 1s"], [18.1, 15.4, 1, "48% Ge 4s, 28% H 1s"], [26.7, 48.5, 2, "60% N 2s, 28% H 1s"], [391.8, 601.4, 2, "100% N 1s", "DFT's"]], "BEB_cross_section_Å²": {"8 eV": 0.0123, "10 eV": 0.312, "12 eV": 0.72, "15 eV": 1.8, "20 eV": 3.54, "30 eV": 5.85, "50 eV": 7.39, "70 eV": 7.51, "100 eV": 7.07, "200 eV": 5.35, "500 eV": 3.03, "1000 eV": 1.81}, "its_peak": {"eV": 63, "Å²": 7.54}, "BEB_rate_coefficient_for_Maxwellian_electrons_m³_per_s": {"kT = 2 eV": 4.2e-16, "kT = 3 eV": 2.6e-15, "kT = 5 eV": 1.4e-14, "kT = 10 eV": 6.2e-14}, "agreement": "Its first level, at 7.91 eV, is 2% above ωB97M-V's vertical ionisation energy. Its peak is 8% above that on Hartree–Fock's levels, and its rate at kT = 3 eV is 5% above theirs."}, "in_ωB97M-V": {"dipole_moment_D": 1.22, "mean_polarisability_Å³": 7.04}, "atoms_in_ωB97X-D3(BJ)_Å": "Ge 0.000 0.000 0.000; H -0.761 -1.344 -0.089; H -0.441 0.958 -1.132; N -0.549 0.788 1.570; H -0.220 1.728 1.738; H -0.444 0.236 2.409", "run_times": ["ωB97X-D3(BJ) relaxations of a neutral species, with its vibrations, and its single points in four functionals and with spin–orbit coupling, and its ions at that structure, its Hartree–Fock orbitals and its dipole in small fields, in PySCF (6 atoms): 154 s on 4 vCPUs (AMD EPYC).", "ωB97X-D3(BJ) single points of a neutral and its cation, with the neutral's Hartree–Fock orbitals and G0W0 levels, in PySCF (6 atoms): 34 s on 4 vCPUs (Intel Xeon)."]}